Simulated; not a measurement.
{"formula": "Tl5OCl2F", "space_group": "Cmc2_1", "property": "Bader charges", "method": {"name": "r²SCAN+rVV10, with Bader's analysis of the density", "program": "our DFT code", "known_error": "In our tests on over 100 crystals, our DFT code's and VASP's mean charges of an element differed by 0.01 e in the median, and by about 0.3 e at most, in perchlorates, where our DFT code's match a calculation with all the electrons."}, "notes": ["Sites are numbered by element in the order of the structure's list, and are given only where an element's atoms differ by 0.05 e or more.", "A Bader charge is not an oxidation state: in a salt it's usually smaller, and in an alloy it also counts how the atoms share the space.", "Our own script averages the atoms' charges, and gives any maximum of the density on a bond between two like atoms of a non-metal or metalloid to those atoms.", "The values leave out spin–orbit coupling.", "The remaining notes are on the crystal's structure and ground state.", "The gap in r²SCAN+rVV10 is typically 20 to 30% too narrow, by our tests.", "With spin–orbit coupling a gap in r²SCAN+rVV10 is usually too narrow, so it needn't be nearer the real one than the gap without."], "caution": "The crystal's structure or ground state is in some doubt; see the notes after the results.", "structure": {"cell": {"a": 3.788, "b": 17.367, "c": 14.068}, "sites": [["Tl", "4a", 0, 0.0109, 0], ["Tl", "4a", 0, 0.1412, 0.2042], ["Tl", "4a", 0, 0.1846, 0.6142], ["Tl", "4a", 0, 0.2264, 0.8575], ["Tl", "4a", 0, 0.4602, 0.237], ["O", "4a", 0, 0.2731, 0.218], ["Cl", "4a", 0, 0.3433, 0.5288], ["Cl", "4a", 0, 0.4156, 0.8872], ["F", "4a", 0, 0.077, 0.8402]], "relaxed_in": "r²SCAN+rVV10", "starting_structure": "a calculated one from the Alexandria database"}, "values": {"mean_charges_e": {"Tl": 0.67, "O": -1.18, "Cl": -0.71, "F": -0.78}, "charges_of_unlike_sites_e": {"Tl1": 0.7, "Tl2": 0.63, "Tl3": 0.63, "Tl4": 0.72, "Tl5": 0.7}, "mean_basin_volumes_Å3": {"Tl": 29.0, "O": 15.0, "Cl": 28.4, "F": 14.3}}, "ground_state": {"method": "r²SCAN+rVV10", "program": "our DFT code", "energy_above_hull_meV_per_atom": 64, "magnetic_order": "none"}, "notes_on_the_results": {"notes": ["The remaining notes are on the crystal's structure and ground state.", "The crystal's relaxation moved far from the starting structure."]}, "run_times": {"this_property": ["Our DFT code, r²SCAN+rVV10 single point with Bader charges (18 atoms, 96 k-points): 23 s on 16 vCPUs (Intel Xeon)."]}}